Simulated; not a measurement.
{"formula": "SiH2Se", "space_group": "Pnna", "property": "effective masses", "method": {"name": "r²SCAN+rVV10 without spin–orbit coupling or phonons, as the bare bands' conductivity masses, averaged over each edge's carriers at 300 K", "program": "The DFT code and BoltzTraP2 26.3.1", "known_error": "In our tests against HSE06 with spin–orbit coupling, r²SCAN's mean masses were 8% off for the electrons of 12 semiconductors and 13% off for the holes of nine, which were mostly too light."}, "notes": ["A carrier's mass is the harmonic mean over directions.", "The distance to the next band is the least at one k-point, among the states within 0.1 eV of the edge.", "The remaining notes are on the crystal's structure and ground state.", "The gap in r²SCAN+rVV10 is typically 20 to 30% too narrow, by our tests."], "structure": {"cell": {"a": 6.268, "b": 4.422, "c": 10.431}, "sites": [["Si", "4c", 0.25, 0, 0.1294], ["H", "8e", 0.1276, 0.2144, 0.0487], ["Se", "4d", 0.4975, 0.25, 0.25]], "relaxed_in": "r²SCAN+rVV10", "starting_structure": "a calculated one from the Alexandria database"}, "values": {"electron_mass_mₑ": 0.74, "electron_masses_by_direction_mₑ": {"along a": 0.45, "along b": 1.1, "along c": 1.1}, "electron_density_of_states_mass_mₑ": 1.1, "effective_density_of_conduction_states_at_300_K_per_cm3": 3.1e+19, "conduction_bottom_at": "Γ", "distance_to_the_next_conduction_band_eV": 0.05, "hole_mass_mₑ": 1.0, "hole_masses_by_direction_mₑ": {"along b": 0.63, "along a": 1.1, "along c": 2.1}, "hole_density_of_states_mass_mₑ": 1.1, "effective_density_of_valence_states_at_300_K_per_cm3": 2.8e+19, "valence_top_at": "Γ", "distance_to_the_next_valence_band_eV": 0.1}, "ground_state": {"method": "r²SCAN+rVV10", "program": "dft", "energy_above_hull_meV_per_atom": 7, "magnetic_order": "none"}, "run_times": {"this_property": ["r²SCAN+rVV10 single point with band energies, 6 runs (16 atoms, 36 k-points): from 4 s (bands at 42 k-points) to 20 s (bands at 320 k-points) on 16 vCPUs, summing to 54 s.", "r²SCAN+rVV10 single point with band energies (16 atoms, 36 k-points, bands at 1 k-point): 10 s on 4 vCPUs (Intel Xeon).", "BoltzTraP2, band interpolation and Boltzmann transport (16 atoms, 4 bands, 632 irreducible k-points): 12 s on 4 vCPUs (Intel Xeon).", "Together these used 16 vCPU-minutes."]}}